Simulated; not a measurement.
{"formula": "AuTi3N2", "space_group": "P6_3/mmc", "property": "plasma frequency and Fermi velocity", "method": {"name": "r²SCAN", "program": "Our DFT code and BoltzTraP2 26.3.1", "known_error": "In our tests on 28 metals, its plasma frequencies missed the measured ones by 13% in the median and were mostly too high, most of all in the magnets Fe and FeSn, at 1.7 and 2.6 times the measured."}, "notes": ["BoltzTraP2 interpolated the bands from 1986 irreducible k-points. The sums over the Fermi surface are at 300 K, without spin–orbit coupling. The plasma frequency is Drude's, unscreened. All electrons are taken to have one mean free path λ, which isn't calculated. Correlations that make electrons heavier are left out."], "structure": {"cell": {"a": 3.04, "c": 18.123}, "sites": [["Au", "2b", 0, 0, 0.25], ["Ti", "2a", 0, 0, 0], ["Ti", "4f", "1/3", "2/3", 0.1271], ["N", "4f", "1/3", "2/3", 0.5689]], "relaxed_in": "r²SCAN", "starting_structure": "a calculated one from the Open Quantum Materials Database"}, "values": {"plasma_frequency_eV": 4.09, "rms_fermi_velocity_1e5_m_per_s": 3.47, "resistivity_times_mean_free_path_1e-16_ohm_m2": 11.1, "lowest_plasma_frequency_eV": 3.98, "highest_plasma_frequency_eV": 4.15, "resistivity_times_mean_free_path_along_best_axis_1e-16_ohm_m2": 10.9, "resistivity_times_mean_free_path_along_worst_axis_1e-16_ohm_m2": 11.5}, "ground_state": {"method": "r²SCAN", "program": "our DFT code", "energy_above_hull_meV_per_atom": 45, "magnetic_order": "none"}, "repeats": [{"of": "a sum over the Fermi surface", "report": ["Fermi surface at 300 K, on the structure that our DFT code relaxed, by BoltzTraP2 on VASP's bands in r²SCAN without spin–orbit coupling.", "The plasma frequency is 4.14 eV in the ab plane and 3.99 along c, with a root mean square of 4.09. The root-mean-square velocity is 3.47 × 10⁵ m/s. On its own k-mesh and at 300 K, this sum has 0.64 states per eV and atom at the Fermi level.", "With one mean free path for all electrons, the resistivity times that path is 10.9 × 10⁻¹⁶ Ω m² in the ab plane and 11.4 along c, with a harmonic mean of 11.1.", "Each run chooses its own uniform k-mesh, which here has 36,000 points, so part of any difference from another run may be the mesh's."], "run_times": {"this_calculation": ["BoltzTraP2, band interpolation and Boltzmann transport, 5 runs (12 atoms, 6 bands): from 4 s (54 irreducible k-points) to 38 s (1,986 irreducible k-points) on 4 vCPUs (AMD EPYC), summing to 60 s."]}}], "notes_on_the_results": {"notes": ["The plasma frequency is 4.15 eV in the ab plane and 3.98 along c, with a root mean square of 4.09. On their own k-mesh, these sums have 0.64 states per eV and atom at the Fermi level.", "The resistivity times λ is 10.9 × 10⁻¹⁶ Ω m² in the ab plane and 11.5 along c, with a harmonic mean of 11.1."]}, "run_times": {"this_property": ["Our DFT code, r²SCAN single point with band energies (12 atoms, 507 k-points, bands at 54 k-points): 17 s on 4 vCPUs (AMD EPYC).", "Our DFT code, r²SCAN single point with band energies, 9 runs (12 atoms, 507 k-points): from 8 s (bands at 156 k-points) to 20 s (bands at 993 k-points) on 16 vCPUs (AMD EPYC), summing to 2.2 min.", "BoltzTraP2, band interpolation and Boltzmann transport, 5 runs (12 atoms, 7 bands): from 4 s (54 irreducible k-points) to 38 s (1,986 irreducible k-points) on 4 vCPUs (AMD EPYC), summing to 63 s.", "Together these used 41 vCPU-minutes."]}}